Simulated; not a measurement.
{"formula": "C11H14N2OS", "space_group": "P-1", "property": "orbital make-up of the electronic states", "method": {"name": "r²SCAN+rVV10, with Löwdin's projections of the states", "program": "our DFT code", "known_error": "In our tests on 61 crystals, our DFT code and VASP agreed within 0.05 eV on a centre and 1 point on a share nine times in ten, but another choice of orbitals often changes a share by 10 to 60% of itself, and typically moves a centre by 0.1 eV, or by 0.3 for an early metal's d and 0.7 for a metal's p."}, "notes": ["Our DFT code projects the states on free atoms' orbitals, made orthogonal by Löwdin's method, and our own script averages over energy, so counts and shares are approximate.", "A shell's centre is the mean energy of the middle 80% of its filled states, over all its element's atoms, and its marks are the means around their 10% and 90% points. Its count includes its share of the bonds, so a formally empty shell has one too.", "Energies are from the valence-band top, and states are counted down to −12 eV. A shell may have gaps between its marks, so its centre is a mean and needn't be a level. Weight in a distant band can pull a mark far out, and the centre too.", "The shares of the highest filled and the lowest empty state are means over any states that are degenerate with them. Those within 0.3 eV can differ, since a flatter band nearby can outweigh that state.", "The rest of the states lies in shells that aren't named, such as most elements' outer s, or in no orbital, as between the atoms.", "The remaining notes are on the crystal's structure and ground state.", "In a crystal of molecules, the gap in r²SCAN+rVV10 was typically 35 to 45% narrower than by G₀W₀ in our tests."], "caution": "Some of these results are doubtful; see the notes after them.", "structure": {"cell": {"a": 4.78, "b": 9.704, "c": 12.486, "alpha": 67.53, "beta": 89.28, "gamma": 85.5}, "sites": [["C", "2i", 0.0093, 0.2881, 0.4283], ["C", "2i", 0.1078, 0.7432, 0.6701], ["C", "2i", 0.1348, 0.0752, 0.8486], ["C", "2i", 0.268, 0.6735, 0.9622], ["C", "2i", 0.3021, 0.5885, 0.1797], ["C", "2i", 0.3308, 0.1919, 0.8385], ["C", "2i", 0.3763, 0.1844, 0.5833], ["C", "2i", 0.3816, 0.6841, 0.0701], ["C", "2i", 0.4133, 0.2906, 0.7303], ["C", "2i", 0.4046, 0.6007, 0.279], ["C", "2i", 0.4366, 0.2072, 0.9367], ["H", "2i", 0.0769, 0.8748, 0.1815], ["H", "2i", 0.0583, 0.2392, 0.2745], ["H", "2i", 0.1268, -0.0033, 0.938], ["H", "2i", 0.0549, 0.7279, 0.9423], ["H", "2i", 0.149, 0.3686, 0.5808], ["H", "2i", 0.2174, 0.8459, 0.6361], ["H", "2i", 0.1564, 0.5052, 0.1868], ["H", "2i", 0.2556, 0.6502, 0.7201], ["H", "2i", 0.2026, 0.0122, 0.7955], ["H", "2i", 0.257, 0.5573, 0.972], ["H", "2i", 0.3037, 0.1111, 0.4545], ["H", "2i", 0.345, 0.5273, 0.3645], ["H", "2i", 0.3967, 0.7288, 0.8875], ["H", "2i", 0.3755, 0.1308, 0.0215], ["O", "2i", 0.09, 0.6109, 0.5432], ["N", "2i", 0.2388, 0.1939, 0.4838], ["N", "2i", 0.2987, 0.2866, 0.6267], ["S", "2i", 0.3684, 0.9538, 0.3582]], "relaxed_in": "r²SCAN+rVV10", "starting_structure": "a measured one from the Crystallography Open Database"}, "values": {"filled_shells": {"C 2p": {"electrons_per_atom": 2.7, "centre_eV": -4.75, "lower_mark_eV": -8.6, "upper_mark_eV": -1.3}, "H 1s": {"electrons_per_atom": 0.6, "centre_eV": -5.32, "lower_mark_eV": -9.3, "upper_mark_eV": -2.9}, "O 2p": {"electrons_per_atom": 4.6, "centre_eV": -3.72, "lower_mark_eV": -7.3, "upper_mark_eV": -1.2}, "N 2p": {"electrons_per_atom": 3.6, "centre_eV": -5.97, "lower_mark_eV": -10.3, "upper_mark_eV": -1.3}, "S 3p": {"electrons_per_atom": 4.4, "centre_eV": -1.15, "lower_mark_eV": -4.7, "upper_mark_eV": 0.0}}, "shares_within_0.3_eV_of_the_valence_band_top_percent": {"S 3p": 62, "C 2p": 25, "N 2p": 5, "O 2p": 3, "H 1s": 2, "the rest": 2}, "shares_within_0.3_eV_of_the_conduction_band_bottom_percent": {"C 2p": 54, "O 2p": 13, "S 3p": 12, "N 2p": 12, "H 1s": 4, "the rest": 6}, "shares_of_the_highest_filled_state_percent": {"S 3p": 75, "C 2p": 17, "N 2p": 3, "H 1s": 2, "O 2p": 1, "the rest": 2}, "shares_of_the_lowest_empty_state_percent": {"C 2p": 55, "O 2p": 13, "N 2p": 12, "S 3p": 8, "H 1s": 5, "the rest": 5}}, "ground_state": {"method": "r²SCAN+rVV10", "program": "our DFT code", "energy_above_hull_meV_per_atom": 132, "magnetic_order": "none"}, "notes_on_the_results": {"notes": ["What a shell has below the lowest energy that is counted, as in the 2s bands of N, O and F, is left out, so its count can be short. That limit may run through a band here, so the marks and centres of N 2p may depend on it.", "The remaining notes are on the crystal's structure and ground state.", "Its volume ends 9% smaller than in the measured structure from which it began. The calculation leaves out thermal and zero-point expansion."]}, "run_times": {"this_property": ["Our DFT code, r²SCAN+rVV10 single point with density of states (58 atoms, 54 k-points, 420-point k-mesh for the density of states): 3.3 min on 16 vCPUs (Intel Xeon)."]}}